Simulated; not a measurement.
{"formula": "Mg6PtAu2", "space_group": "Immm", "property": "plasma frequency and Fermi velocity", "method": {"name": "r²SCAN", "program": "The DFT code and BoltzTraP2 26.3.1", "known_error": "In our tests on 28 metals, its plasma frequencies missed the measured ones by 13% in the median and were mostly too high, most of all in the magnets Fe and FeSn, at 1.7 and 2.6 times the measured."}, "notes": ["The sums over the Fermi surface are at 300 K, without spin–orbit coupling. The plasma frequency is Drude's, unscreened. All electrons are taken to have one mean free path λ, which isn't calculated. Correlations that make electrons heavier are left out."], "caution": "Some of these results are doubtful; see the notes after them.", "structure": {"cell": {"a": 4.477, "b": 6.363, "c": 13.424}, "sites": [["Mg", "4g", 0, 0.2397, 0], ["Mg", "8l", 0, 0.2548, 0.3374], ["Pt", "2b", 0, 0.5, 0.5], ["Au", "4j", 0.5, 0, 0.3332]], "relaxed_in": "r²SCAN", "starting_structure": "a calculated one from the Alexandria database"}, "values": {"plasma_frequency_eV": 6.34, "rms_fermi_velocity_1e5_m_per_s": 9.04, "resistivity_times_mean_free_path_1e-16_ohm_m2": 12.0, "lowest_plasma_frequency_eV": 6.25, "highest_plasma_frequency_eV": 6.4, "resistivity_times_mean_free_path_along_best_axis_1e-16_ohm_m2": 11.7, "resistivity_times_mean_free_path_along_worst_axis_1e-16_ohm_m2": 12.3}, "ground_state": {"method": "r²SCAN", "program": "dft", "energy_above_hull_meV_per_atom": 72, "magnetic_order": "none"}, "notes_on_the_results": {"notes": ["The plasma frequency is 6.40 eV along b, 6.37 along a and 6.25 along c, with a root mean square of 6.34. On their own k-mesh, these sums have 0.40 states per eV and atom at the Fermi level.", "The resistivity times λ is 11.7 × 10⁻¹⁶ Ω m² along a, 12.0 along b and 12.3 along c, with a harmonic mean of 12.0.", "A check of the slopes at some points suggests that the interpolation makes the plasma frequency about 3% too low.", "The remaining notes are on the crystal's structure and ground state.", "Another structure of this formula, one built by analogy with a form of Mg₆PtTl₂, in space group P-62m, lies 70 meV per atom below the crystal."]}, "run_times": {"this_property": ["r²SCAN single point with band energies (9 atoms, 243 k-points, bands at 77 k-points): 54 s on 4 vCPUs (Intel Xeon).", "r²SCAN single point with band energies, 18 runs (9 atoms, 243 k-points): from 10 s (bands at 192 k-points) to 63 s (bands at 1,398 k-points) on 16 vCPUs (Intel Xeon), summing to 9.4 min.", "BoltzTraP2, band interpolation and Boltzmann transport, 4 runs (9 atoms, 7 bands): from 13 s (77 irreducible k-points) to 18 s (1,178 irreducible k-points) on 4 vCPUs (Intel Xeon), summing to 63 s.", "BoltzTraP2, band interpolation and Boltzmann transport, 2 runs (9 atoms, 7 bands): 41 s (3,306 irreducible k-points) and 6.0 min (9,786 irreducible k-points) on 32 vCPUs.", "Together these used 6.2 vCPU-hours."]}}